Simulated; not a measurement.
{"formula": "Ba2CoRuO6", "space_group": "C2/m", "property": "Mössbauer parameters", "of": {"nucleus": "99Ru"}, "method": {"name": "r²SCAN", "program": "dft", "known_error": "In our tests its isomer shifts missed 11 measured ones by 0.06 mm/s on average, of a range of 1.9."}, "notes": ["The parameters are for atoms at rest. Velocities are for the γ ray of 89.4 keV. They are calculated without the U, on the structure and in the magnetic order that r²SCAN+U gave. The coupling is eQVzz, for the excited level's tabulated quadrupole moment Q of +231 mb (Stone, IAEA, INDC(NDS)-0833, 2021).", "The hyperfine field rests on the calculated magnetic order, leaves out its orbital and dipolar parts, which can be as large, and isn't given as a value. In our tests on two oxides, with parallel spins, it was 0.9 and 2.9 times the measured one.", "The isomer shift is against Ru metal, from the density at the nucleus by a straight line that is fitted to the measured shifts of 11 sites. Four of those are complex ions, which we calculated in salts of our own choice. We haven't compared this nucleus's calculated couplings with measured ones.", "The gradients are those of the magnetic state, whose order, uneven filling of the orbitals or slight distortion can give a site a gradient or an asymmetry that the structure's symmetry forbids.", "The gradient at Ru depends on how its open d shell is filled, which spin–orbit coupling, left out here, can change. In our tests on four salts of Fe with nearly degenerate d orbitals, the splittings were mostly 1.6 to 3 times too large.", "The remaining notes are on the crystal's structure and ground state.", "r²SCAN+U can choose the wrong magnetic order, or give one to a crystal that really has none.", "With a U, an order of the d orbitals can distort a crystal far more than it really does."], "caution": "The crystal's structure or ground state is in some doubt; see the notes after the results.", "values": {"sites": {"Ru": {"isomer_shift_mm_per_s": 0.02, "quadrupole_coupling_mm_per_s": 0.31, "Vzz_1e21_V_per_m2": 3.95, "asymmetry": 0.55, "Vzz_axis": "towards a neighbouring O", "contact_hyperfine_field_T": null}}}, "structure": {"cell": {"a": 9.806, "b": 5.789, "c": 10.046, "beta": 110.58}, "sites": [["Ba", "4i", 0.1262, 0, 0.3892], ["Ba", "4i", 0.2915, 0, 0.8604], ["Co", "2a", 0, 0, 0], ["Co", "2d", 0, 0.5, 0.5], ["Ru", "4i", 0.4041, 0, 0.2301], ["O", "4i", 0.1944, 0, 0.1229], ["O", "4i", 0.3969, 0, 0.6305], ["O", "8j", 0.0536, 0.2588, 0.88], ["O", "8j", 0.1218, 0.2772, 0.6292]], "relaxed_in": "r²SCAN+U (U = 2.3 eV on Co)", "starting_structure": "a guess, made by putting other elements into another crystal's structure, and relaxing or resizing it with learned potentials"}, "ground_state": {"method": "r²SCAN+U", "program": "dft", "energy_above_hull_meV_per_atom": 0, "magnetic_order": "antiferromagnetic", "kind_of_order_is_decided_in_this_method": false}, "notes_on_the_results": {"notes": ["At Ru the calculation gives a contact hyperfine field of size 40.6 T.", "By Löwdin's projections, Ru's d orbitals hold 6.06 electrons, and dxy + dx²−y² − (dxz + dyz)/2 − dz² is +0.05, with z along the axis of Vzz. These counts move charge from anions to cations, so they compare only between sites with like neighbours, and to about 0.03 electron. A positive imbalance makes Vzz more positive, but uneven p orbitals, which aren't counted, often outweigh it.", "The remaining notes are on the crystal's structure and ground state.", "The crystal's relaxation began in space group R-3m with 20 atoms in the primitive cell, and didn't keep that symmetry.", "The magnetic order is undecided, since the states that were compared may fill their orbitals differently.", "Against the structure on which the magnetic orders were first compared, the lowest one's relaxation strains the crystal by up to 2.3% and shifts atoms by up to 0.18 Å.", "The electrons with a U may settle in several states, and this is the lowest that a search found in this cell.", "The crystal has moments on Ru, which has no U, and in our tests on such compounds the gap in r²SCAN+U was typically a third of HSE06's.", "The ground state leaves out spin–orbit coupling, which is strong on Ru, and can change or remove the moments, and with them the order and any gap."]}, "run_times": {"this_property": ["r²SCAN single point, 3 runs (40 atoms, spin-polarised): from 48 s (16 k-points) to 2.1 min (80 k-points) on 16 vCPUs (AMD EPYC), summing to 4.5 min.", "r²SCAN single point with electric field gradients (40 atoms, 80 k-points, spin-polarised): 1.8 min on 16 vCPUs (AMD EPYC).", "Together these used 1.7 vCPU-hours."]}}